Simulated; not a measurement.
{"formula": "TaNbTe4", "space_group": "P-6m2", "property": "orbital make-up of the electronic states", "method": {"name": "r²SCAN+rVV10, with Löwdin's projections of the states", "program": "our DFT code", "known_error": "In our tests on 61 crystals, our DFT code and VASP agreed within 0.05 eV on a centre and 1 point on a share nine times in ten, but another choice of orbitals often changes a share by 10 to 60% of itself, and typically moves a centre by 0.1 eV, or by 0.3 for an early metal's d and 0.7 for a metal's p."}, "notes": ["Our DFT code projects the states on free atoms' orbitals, made orthogonal by Löwdin's method, and our own script averages over energy, so counts and shares are approximate.", "A shell's centre is the mean energy of the middle 80% of its filled states, over all its element's atoms, and its marks are the means around their 10% and 90% points. Its count includes its share of the bonds, so a formally empty shell has one too.", "Energies are from the Fermi level, and states are counted down to −17 eV. A shell may have gaps between its marks, so its centre is a mean and needn't be a level. Weight in a distant band can pull a mark far out, and the centre too.", "Densities of states are of both spins, and are converged to about 5%, except beside narrow peaks and in dips. Those at the Fermi level are averaged over about 0.1 eV, so beside a steep edge they take in its tail.", "The rest of the states lies in shells that aren't named, such as most elements' outer s, or in no orbital, as between the atoms. Most metals' empty p shells aren't projected on, so their neighbours' counts and shares take in part of that weight.", "These states are calculated without spin–orbit coupling, which would split Ta 5d and Te 5p.", "The remaining notes are on the crystal's structure and ground state.", "r²SCAN+rVV10 can give a metal moments that are too large, or that the real one lacks, and can choose the wrong order."], "caution": "The crystal's structure or ground state is in some doubt; see the notes after the results.", "structure": {"cell": {"a": 3.693, "c": 14.108}, "sites": [["Ta", "1a", 0, 0, 0], ["Nb", "1d", "1/3", "2/3", 0.5], ["Te", "2g", 0, 0, 0.3704], ["Te", "2h", "1/3", "2/3", 0.1287]], "relaxed_in": "r²SCAN+rVV10", "starting_structure": "a calculated one from the Open Quantum Materials Database"}, "values": {"filled_shells": {"Ta 5d": {"electrons_per_atom": 4.0, "centre_eV": -2.42, "lower_mark_eV": null, "upper_mark_eV": -0.5}, "Nb 4d": {"electrons_per_atom": 4.2, "centre_eV": -2.33, "lower_mark_eV": null, "upper_mark_eV": -0.6}, "Te 5s": {"electrons_per_atom": 1.8, "centre_eV": -11.17, "lower_mark_eV": -12.1, "upper_mark_eV": -7.3}, "Te 5p": {"electrons_per_atom": 4.2, "centre_eV": -2.78, "lower_mark_eV": -4.8, "upper_mark_eV": -1.0}}, "states_at_the_fermi_level_per_eV_per_atom": 0.35, "mean_states_per_eV_per_atom_in_ranges_from_the_fermi_level": {"−1.5 to 0 eV": 0.8, "−0.3 to 0 eV": 0.32, "0 to 0.3 eV": 0.48, "0 to 1.5 eV": 0.26}, "shares_at_the_fermi_level_percent": {"Ta 5d": 39, "Nb 4d": 28, "Te 5p": 26, "Te 5s": 1, "the rest": 6}, "states_at_the_fermi_level_per_eV_per_atom_of_its_element": {"Ta 5d": 0.83, "Nb 4d": 0.58, "Te 5s": 0.007, "Te 5p": 0.14}}, "ground_state": {"method": "r²SCAN+rVV10", "program": "our DFT code", "energy_above_hull_meV_per_atom": 16, "magnetic_order": "ferromagnetic", "kind_of_order_is_decided_in_this_method": false}, "notes_on_the_results": {"notes": ["Part of Ta 5d lies far down, among the s bands, which pull its lower mark down to −7.0 eV, so that isn't given as a value.", "Part of Nb 4d lies far down, among the s bands, which pull its lower mark down to −6.6 eV, so that isn't given as a value.", "Within 1.5 eV of the Fermi level the density of states, per eV and atom and averaged over about 0.1 eV, is highest (1.58) at the lower end of that range. Within 1.5 eV of the Fermi level it is lowest (0.046) at +1.05 eV.", "The remaining notes are on the crystal's structure and ground state.", "Another structure of this formula, one from the Materials Project in space group P1, lies 8 meV per atom below the crystal.", "The magnetic order is undecided, since the lowest states are too close to rank with confidence."]}, "run_times": {"this_property": ["Our DFT code, r²SCAN+rVV10 single point with density of states (6 atoms, 363 k-points, 2,205-point k-mesh for the density of states, spin-polarised): 63 s on 16 vCPUs (Intel Xeon)."]}}